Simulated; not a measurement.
{"formula": "RbPb2NpCl8", "space_group": "P2/m", "property": "electric field gradients and quadrupole couplings", "method": {"name": "r²SCAN+U (U = 1 eV on Np)", "program": "dft", "known_error": "In our tests on 74 crystals, none a known magnet or with a U, 83 quadrupole couplings lay typically 10% from the measured ones, but small ones can be far off, and in four salts with nearly degenerate d orbitals Fe's Mössbauer splittings were mostly 1.6 to 3 times too large."}, "notes": ["The gradients are for atoms at rest. Vzz is the tensor's principal value of largest size. A coupling is the size of eQVzz/h, for the isotope's tabulated quadrupole moment Q (Stone, IAEA, INDC(NDS)-0833, 2021). A site's number counts its element's sites in the structure's order.", "Spin–orbit coupling is left out, which can move the gradients at and beside Pb and Np. In our tests it moved some heavy elements' by next to nothing, and Bi's in Bi₂Se₃ by over half.", "We haven't compared a gradient at Pb with measurement, so the known error doesn't cover it.", "The gradients are those of the magnetic state, whose order, uneven filling of the orbitals or slight distortion can give a site a gradient or an asymmetry that the structure's symmetry forbids. Where it makes a site's atoms differ, the largest is given. An NQR line leaves out the hyperfine field of that order, which would split it.", "The remaining notes are on the crystal's structure and ground state.", "The ground state's moments on neptunium are the spins alone, without the orbital moments that spin–orbit coupling brings. The real moments on neptunium, and their order, may be quite different, or they may vanish.", "With spin–orbit coupling a gap in r²SCAN+U is usually too narrow, so it needn't be nearer the real one than the gap without.", "r²SCAN+U can choose the wrong magnetic order, or give one to a crystal that really has none."], "caution": "Some of these results are doubtful; see the notes after them.", "values": {"sites": {"Rb": {"Vzz_1e21_V_per_m2": 2.05, "asymmetry": 0.12, "isotope": "87Rb", "quadrupole_coupling_size_MHz": 6.62, "highest_NQR_line_MHz": 3.32}, "Pb": {"Vzz_1e21_V_per_m2": 9.99, "asymmetry": 0.92}, "Np": {"Vzz_1e21_V_per_m2": null}, "Cl1": {"Vzz_1e21_V_per_m2": 6.68, "asymmetry": 0.77, "Vzz_axis": "along b", "isotope": "35Cl", "quadrupole_coupling_size_MHz": 13.2, "highest_NQR_line_MHz": 7.22}, "Cl2": {"Vzz_1e21_V_per_m2": -6.25, "asymmetry": 0.49, "Vzz_axis": "at 81° to its shortest bond (to Np)", "isotope": "35Cl", "quadrupole_coupling_size_MHz": 12.3, "highest_NQR_line_MHz": 6.42}, "Cl3": {"Vzz_1e21_V_per_m2": 6.47, "asymmetry": 0.39, "Vzz_axis": "at 27° to its shortest bond (to Np)", "isotope": "35Cl", "quadrupole_coupling_size_MHz": 12.8, "highest_NQR_line_MHz": 6.55}}}, "structure": {"cell": {"a": 6.725, "b": 9.026, "c": 6.701, "beta": 90.71}, "sites": [["Rb", "1a", 0, 0, 0], ["Pb", "2l", 0.5, 0.2467, 0.5], ["Np", "1b", 0, 0.5, 0], ["Cl", "2m", 0.2686, 0, 0.6128], ["Cl", "2n", 0.2449, 0.5, 0.6664], ["Cl", "4o", 0.2495, 0.2837, 0.1478]], "relaxed_in": "r²SCAN+U (U = 1 eV on Np)", "starting_structure": "a calculated one from the Alexandria database"}, "ground_state": {"method": "r²SCAN+U", "program": "dft", "energy_above_hull_meV_per_atom": 69, "magnetic_order": "ferromagnetic", "kind_of_order_is_decided_in_this_method": false}, "notes_on_the_results": {"notes": ["In 10²¹ V/m², Vzz comes out as −15.1 (asymmetry 0.79) at Np. That isn't given as a value, since the f shell may be partly filled, and this calculation can't be relied on for which of its orbitals are filled.", "By Löwdin's projections, Cl1's p orbital along the axis of Vzz holds 1.75 electrons, and the two across it 1.89 each on average; Cl2's p orbital along the axis of Vzz holds 1.91 electrons, and the two across it 1.79 each on average; Cl3's p orbital along the axis of Vzz holds 1.74 electrons, and the two across it 1.89 each on average. These counts move charge from anions to cations, so they compare only between sites with like neighbours, and to about 0.03 electron. In our tests an imbalance of under 0.2 electron followed the gradient poorly.", "Where the asymmetry is near 1, Vzz's sign and axis say little.", "The remaining notes are on the crystal's structure and ground state.", "The magnetic order is undecided, since the lowest states are too close to rank with confidence.", "The gap depends on the order: in r²SCAN+U and on the same k-points, another state, with opposed spins and no net moment, has a gap that is 0.06 eV wider.", "The electrons with a U may settle in several states, and this is the lowest that a search found in this cell."]}, "run_times": {"this_property": ["r²SCAN+U single point with electric field gradients (12 atoms, 96 k-points, spin-polarised): 34 s on 16 vCPUs (Intel Xeon).", "r²SCAN+U single point (12 atoms, 96 k-points, spin-polarised): 59 s on 16 vCPUs (Intel Xeon).", "Together these used 25 vCPU-minutes."]}}